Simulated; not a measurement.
{"formula": "PaPuZr2N4", "space_group": "P2/m", "property": "relaxed structure and formation energy", "method": {"name": "r²SCAN", "program": "dft", "known_error": "On compounds of Pa to Cm in our tests, with or without rVV10, it missed over 50 measured formation enthalpies by 0.07 to 0.08 eV per atom and 147 volumes by 2.2% on average."}, "notes": ["A learned potential took the relaxation's first steps, and DFT finished it. No distortion of lower symmetry was looked for, except any that an order of spins or orbitals brings, so the crystal may be unstable against one.", "The values with spin–orbit coupling rest on a further run, with no atom moved and the spins started along c. All the others leave it out. With Pa to Cm we haven't tested the coupling's effect on the formation energy against measurement, and it can differ much between functionals and between programs.", "The hull is built from a list of measured and predicted phases of these elements, in the same method. Most of those were relaxed by a learned potential and then loosely by DFT, which in a few left the potential's cell as it was.", "In our tests the cohesive energies of 22 transition metals missed by 0.4 eV per atom on average, and a compound carries its elements' errors in proportion.", "In our tests the cohesive energies of Th to Cm missed by up to 1 eV per atom.", "The density takes Pu's mass number as 244.", "The states at the Fermi level are averaged over about 0.1 eV.", "A label such as Zr1 counts that element's sites, in the structure's order.", "Our list of phases has no other structure of this formula, so none was compared.", "Few compounds of Pa have been made, so a missing competing phase is likelier than usual.", "A partly filled 5f shell has several states in r²SCAN, and a calculation can end in one that is up to 0.1 eV per atom above the lowest, with another gap and another ranking of the magnetic orders. In our tests, r²SCAN's volumes for metals with moments on plutonium ran from 6% too small to 10% too large.", "The moments on plutonium are the spins alone, without the orbital moment, which opposes the spin and is usually as large or larger. The real moments on plutonium, and their order, may be quite different, and in many such metals they vanish. With five 5f electrons plutonium's real moment is about 1 μB at most, and with six it is zero, so a larger spin here doesn't mean a larger real moment.", "Protactinium and plutonium have no stable isotopes, so this crystal is radioactive.", "DFT can miss strong correlation in the 5f bands of protactinium and plutonium, so the real states at the Fermi level may be quite different.", "r²SCAN can give a metal moments that are too large, or that the real one lacks, and can choose the wrong order."], "values": {"formation_energy_eV_per_atom": -1.838, "energy_above_hull_meV_per_atom": 19, "cohesive_energy_eV_per_atom": 6.86, "band_gap_eV": 0.0, "states_at_fermi_level_per_eV_per_atom": 0.52, "unenhanced_sommerfeld_coefficient_mJ_per_K2_per_mol_of_atoms": 1.23, "density_g_per_cm3": 11.0, "volume_Å3_per_atom": 13.46, "magnetic_order": "antiferromagnetic", "kind_of_order_is_decided_in_this_method": true, "net_moment_μB_per_formula_unit": 0.0, "formation_energy_with_spin_orbit_eV_per_atom": -1.845, "band_gap_with_spin_orbit_eV": 0.0, "states_at_fermi_level_with_spin_orbit_per_eV_per_atom": 0.54, "dimensions_of_bonding": 3, "is_polar": false, "nearest_neighbours_Å": {"Zr–N": 2.26, "Pa–N": 2.44, "Pu–N": 2.49}, "neighbours": {"Pa": "6 N (2 at 2.44 and 4 at 2.47 Å), 4 Pu at 3.31 Å, 2 Pa at 3.32 Å and 6 Zr (4 at 3.41 and 2 at 3.42 Å) [PaN₆ octahedron, angles 83 to 97°]", "Pu": "6 N (2 at 2.49 and 4 at 2.50 Å), 4 Pa at 3.31 Å, 2 Pu at 3.32 Å and 6 Zr (4 at 3.41 and 2 at 3.42 Å) [PuN₆ octahedron, angles 83 to 97°]", "Zr1": "6 N (2 at 2.26 and 4 at 2.27 Å), 6 Zr (4 at 3.31 and 2 at 3.32 Å), 4 Pa at 3.41 Å and 2 Pu at 3.42 Å [ZrN₆ octahedron, angles 86 to 94°]", "Zr2": "6 N (4 at 2.31 and 2 at 2.32 Å), 6 Zr (4 at 3.31 and 2 at 3.32 Å), 4 Pu at 3.41 Å and 2 Pa at 3.42 Å [ZrN₆ octahedron, angles 86 to 94°]", "N1": "3 Zr (2 at 2.27 and 1 at 2.32 Å), 1 Pa at 2.44 Å and 2 Pu at 2.50 Å", "N2": "3 Zr (1 at 2.26 and 2 at 2.31 Å), 2 Pa at 2.47 Å and 1 Pu at 2.49 Å"}, "lowest_mixture_of_other_formulas": [{"formula": "PuZrN2", "space_group": "R-3m", "share_of_atoms": 0.5, "formation_energy_eV_per_atom": -1.845, "structure_is_by_analogy": true}, {"formula": "PaN", "space_group": "Fm-3m", "share_of_atoms": 0.25, "formation_energy_eV_per_atom": -1.785, "structure_is_from": "the Materials Project"}, {"formula": "ZrN", "space_group": "P6_3/mmc", "share_of_atoms": 0.25, "formation_energy_eV_per_atom": -1.953, "structure_is_from": "our own calculations"}], "energy_above_that_mixture_meV_per_atom": 19}, "structure": {"cell": {"a": 5.741, "b": 3.316, "c": 5.967, "beta": 108.55}, "sites": [["Pa", "1a", 0, 0, 0], ["Pu", "1e", 0.5, 0.5, 0], ["Zr", "1f", 0, 0.5, 0.5], ["Zr", "1g", 0.5, 0, 0.5], ["N", "2m", 0.2332, 0, 0.7219], ["N", "2n", 0.2538, 0.5, 0.2773]], "relaxed_in": "r²SCAN", "before_relaxation": {"source": "a calculated one from the Alexandria database", "space_group": "P2/m", "cell": {"a": 5.814, "b": 3.364, "c": 5.894, "beta": 109.17}, "sites": [["Pa", "1a", 0, 0, 0], ["Pu", "1e", 0.5, 0.5, 0], ["Zr", "1f", 0, 0.5, 0.5], ["Zr", "1g", 0.5, 0, 0.5], ["N", "2m", 0.2394, 0, 0.7343], ["N", "2n", 0.2506, 0.5, 0.2662]]}}, "notes_on_the_results": {"notes": ["Through its 6 N, Pa shares edges with 2 Pa, 4 Pu and 6 Zr, and corners with 6 Zr. Through its 6 N, Pu shares edges with 4 Pa, 2 Pu and 6 Zr, and corners with 6 Zr. Through its 6 N, Zr1 shares edges with 4 Pa, 2 Pu and 6 Zr, and corners with 6 Pu. Through its 6 N, Zr2 shares edges with 2 Pa, 4 Pu and 6 Zr, and corners with 6 Pa.", "The formation energy is relative to tetragonal Pa, distorted δ-Pu (not its usual form, antiferromagnetic in r²SCAN, unlike the real metal), ω-Zr (lower in r²SCAN than its usual form) and N₂ molecules.", "The ZrN in the mixture lies 16 meV per atom below a measured form, which is in space group Fm-3m (COD 1538058)."]}, "run_times": {"relaxation_and_ground_state": ["The learned potential PET-OMat, first guess at the structure, which DFT may not use (8 atoms): 9 s on 4 vCPUs (Intel Xeon).", "r²SCAN single point, 6 runs (8 atoms, spin-polarised): from 60 s (100 k-points) to 3.2 min (324 k-points, light settings) on 4 vCPUs (Intel Xeon), summing to 16 min.", "r²SCAN single point, 10 runs (spin-polarised): from 26 s (16 atoms, 162 k-points, light settings) to 3.6 min (16 atoms, 432 k-points) on 16 vCPUs, summing to 12 min.", "r²SCAN relaxation, 2 runs (spin-polarised): 3.4 min (16 atoms, 168 k-points, 8 steps) and 4.4 min (8 atoms, 384 k-points, 7 steps) on 16 vCPUs (Intel Xeon).", "r²SCAN single point with band energies (16 atoms, 432 k-points, bands at 288 k-points, spin-polarised): 2.8 min on 16 vCPUs (Intel Xeon).", "r²SCAN single point with density of states (16 atoms, 108 k-points, 864-point k-mesh for the density of states, spin-polarised): 55 s on 16 vCPUs (Intel Xeon).", "r²SCAN+SOC single point with density of states (16 atoms, 108 k-points, 864-point k-mesh for the density of states): 16 min on 16 vCPUs (Intel Xeon).", "Together these used 12 vCPU-hours."]}}